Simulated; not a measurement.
{"formula": "FrRb5F6", "space_group": "C2/m", "property": "band gap", "method": {"name": "HSE06, without phonons or spin–orbit coupling, but for the values that name the coupling", "program": "dft"}, "notes": ["The change that spin–orbit coupling makes to the gap is from HSE06 made self-consistent with it.", "Coordinates of k are in the reciprocal axes of the conventional cell.", "The remaining notes are on the crystal's structure and ground state.", "Nearly all the compounds of Fr from which the hull is built are copies of like elements' compounds, so a missing competing phase is likelier than usual."], "structure": {"cell": {"a": 7.024, "b": 12.157, "c": 7.016, "beta": 109.51}, "sites": [["Fr", "2a", 0, 0, 0], ["Rb", "2d", 0, 0.5, 0.5], ["Rb", "4g", 0, 0.3331, 0], ["Rb", "4h", 0, 0.1653, 0.5], ["F", "4i", 0.2633, 0, 0.7422], ["F", "8j", 0.2392, 0.3252, 0.7426]], "relaxed_in": "r²SCAN", "starting_structure": "a guess, made by putting other elements into another crystal's structure, with its cell estimated from like compounds, by learned potentials and a fit to DFT's volumes"}, "values": {"band_gap_eV": 7.19, "gap_type": "direct", "valence_top_at": "Γ", "conduction_bottom_at": "Γ", "least_direct_gap_eV": 7.19, "band_gap_with_spin_orbit_eV": 6.99, "least_direct_gap_with_spin_orbit_eV": 6.99}, "ground_state": {"method": "r²SCAN", "program": "dft", "energy_above_hull_meV_per_atom": 9, "band_gap_eV": 6.0, "band_gap_with_spin_orbit_eV": 5.86, "magnetic_order": "none"}, "notes_on_the_results": {"notes": ["The valence bands are as high at the zone-boundary point k = (0, 1, 0), to within 0.01 eV."], "on_the_method": {"known_error": "In our tests on 19 halides to which it gave over 6 eV, HSE06 was 2 eV narrower than the measured gap on average."}}, "run_times": {"this_property": ["HSE06 single point with band energies, 2 runs (12 atoms): 12 s (18 k-points, bands at 2 k-points) and 24 s (3×3×3 k-mesh, bands at 7 k-points) on 16 vCPUs (Intel Xeon).", "HSE06+SOC single point with band energies (12 atoms, 18 k-points, bands at 2 k-points): 9.2 min on 32 vCPUs (AMD EPYC).", "Together these used 5.1 vCPU-hours."]}}